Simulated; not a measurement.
{"material": "amorphous Ge₃₁Si₂₂Te₃₀Se₁₇", "family": "selector and phase-change alloys", "design": {"base": "Te", "second": "Ge", "second_percent": 31, "third": "Se", "third_percent": 17, "fourth": "Si", "fourth_percent": 22}, "nominal_atomic_percent": {"Ge": 31.0, "Se": 17.0, "Si": 22.0, "Te": 30.0}, "method": "One cell of this glass, which learned potentials quenched from the melt and DFT then relaxed. One cell's values scatter about the glass's. The melts were cooled under a load, which was chosen to bring six trial glasses near their measured densities. So fast a quench leaves more disorder than a real glass has, and the composition may really crystallise or unmix. VASP then calculated the cells in r²SCAN+rVV10 at one k-point, without spin. A cell counts as relaxed if no force is over 0.15 eV/Å. A learned potential proposes how the ions follow a strain or a field, and directions in which it slides are pinned. That can leave one cell's modulus a fifth too high. The moduli are Voigt's averages, an upper bound. Neighbours are counted within 0.4 Å of the sum of their covalent radii but not across four-membered rings, and their means are over the atoms. The mean bond length averages each kind of bond's median. The formation energy is from the elements' crystals and molecules, whose runs had their own cutoff and k-meshes, with no correction. The electrons' responses are plain r²SCAN's. The spectrum is of independent electrons on a finer mesh, with the empty bands raised by HSE06's shift. Tauc's line is fitted where α is 100,000 to 400,000 per cm. The index is at 1550 nm, from that spectrum alone. The index leaves out the defects' absorption, below the Tauc gap or under 0.25 eV in r²SCAN. A nearly gapless cell's index can be a fifth from the others'.", "check_against_measurements": {"summary": "Against measurements on chalcogenide films and glasses, this method's mean error, and its root-mean-square error in a change, were: density 3% low and 4% (32 cases, and 1 with no value); Young's modulus 14% low and 20% (32 cases); index 7% high and 11% (18 cases); dielectric constant κ 4% high and 24% (8 cases, and 2 with no value); Tauc gap 22% low and 29% (27 cases). Over amorphous materials of all sorts, they were 1% high and 2% for 50 bond lengths, and 1% high and 13% for 53 coordination numbers. Between like materials the Tauc gap did no better than predicting no change. There were too few cases to judge dielectric constant κ. No formation energy or thermal conductivity was compared.", "properties": {"density": {"bar": "met", "least_change_taken_as_resolved": "10%"}, "Young's modulus": {"bar": "missed, with an error in a change of 20%, against a bar of 13% and 44% for predicting no change", "least_change_taken_as_resolved": "22%"}, "refractive index": {"bar": "missed, with an error in a change of 11%, against a bar of 3.5% and 22% for predicting no change", "least_change_taken_as_resolved": "13%"}, "mean bond length": {"bar": "missed, with an error in a change of 2.7% among films, against a bar of 2% and 22% for predicting no change", "least_change_taken_as_resolved": "4%"}, "mean coordination number": {"bar": "missed, with an error in a change of 13% (15% among films), against a bar of 10% and 69% for predicting no change", "least_change_taken_as_resolved": "17%"}}, "failed": {"Tauc gap, between like materials": "an error in a change of 29%, against a bar of 9% and 24% for predicting no change"}}, "atoms_in_the_cell": {"Ge": 31, "Se": 17, "Si": 22, "Te": 30}, "density_g_per_cm3": 4.434, "youngs_modulus_gpa": 24.583, "mean_coordination": 3.08, "mean_bond_length_angstrom": 2.526, "formation_energy_ev_per_atom": -0.02, "static_dielectric_constant": 14.326, "refractive_index": 3.424, "tauc_gap_ev": 0.943, "bulk_modulus_gpa": 19.015, "shear_modulus_gpa": 9.569, "electronic_dielectric_constant": 10.677, "hse06_gap_between_levels_at_gamma_ev": 0.746, "failures": [], "structure_from_the_learned_potential": {"cubic_cell_side_angstrom": 14.385, "positions_angstrom": {"Ge": [[10.636, 3.995, 5.389], [5.565, 3.039, 5.282], [5.874, 2.6, 7.883], [14.283, 6.288, 5.706], [12.289, 13.168, 5.143], [10.935, 8.216, 1.383], [4.944, 2.911, 0.188], [8.316, 4.266, 1.178], [10.735, 11.717, 9.653], [8.782, 11.987, 0.471], [9.303, 9.578, 0.115], [7.911, 12.623, 12.646], [10.606, 8.436, 5.5], [11.644, 12.927, 7.603], [5.733, 9.838, 4.979], [4.191, 10.88, 11.125], [1.196, 7.207, 3.765], [11.802, 9.454, 9.396], [5.583, 6.619, 13.997], [11.594, 9.502, 3.435], [7.122, 12.357, 2.267], [9.54, 4.937, 9.608], [0.974, 7.19, 14.144], [10.885, 11.931, 3.523], [10.594, 7.817, 7.987], [6.878, 5.846, 6.99], [3.614, 1.523, 4.7], [13.295, 8.318, 0.561], [9.19, 6.525, 2.036], [4.783, 11.47, 1.611], [6.052, 4.07, 11.161]], "Se": [[0.472, 1.93, 11.981], [0.138, 12.337, 4.951], [5.193, 7.431, 4.492], [5.546, 9.616, 7.463], [6.015, 9.316, 11.707], [11.557, 3.298, 11.907], [9.552, 9.282, 12.12], [2.828, 10.249, 5.01], [12.401, 1.131, 4.53], [8.584, 1.023, 9.947], [12.014, 6.716, 12.237], [13.405, 9.544, 7.554], [4.926, 0.335, 11.015], [2.268, 10.934, 8.518], [10.971, 0.859, 7.87], [3.116, 12.667, 2.836], [2.335, 7.545, 7.544]], "Si": [[12.752, 1.507, 11.193], [1.469, 2.68, 4.399], [0.774, 8.116, 10.708], [7.221, 1.467, 4.224], [5.898, 13.879, 12.95], [4.06, 0.325, 2.694], [7.834, 10.607, 11.383], [14.301, 1.582, 5.747], [8.583, 12.116, 4.19], [13.531, 3.442, 13.13], [6.391, 0.287, 2.322], [6.579, 1.138, 0.127], [3.3, 8.375, 3.711], [9.227, 0.08, 11.959], [6.456, 1.822, 10.186], [0.954, 9.047, 8.608], [12.987, 8.645, 11.42], [0.823, 13.928, 6.421], [14.082, 5.702, 12.671], [0.139, 3.643, 2.653], [3.364, 9.522, 7.11], [12.936, 1.22, 8.905]], "Te": [[0.924, 5.591, 10.461], [12.738, 5.11, 3.774], [3.471, 9.174, 1.323], [8.201, 7.298, 8.959], [3.961, 12.388, 13.578], [8.214, 11.244, 9.005], [13.04, 2.399, 1.015], [3.85, 4.128, 12.548], [13.136, 10.35, 13.276], [9.189, 6.311, 4.733], [8.367, 3.577, 7.454], [14.335, 2.975, 7.846], [3.273, 14.226, 6.724], [14.145, 13.314, 8.718], [8.029, 13.989, 5.813], [5.715, 4.797, 1.876], [11.698, 13.809, 12.099], [1.682, 5.483, 1.731], [14.199, 9.501, 2.786], [9.263, 2.663, 3.252], [2.777, 8.779, 12.07], [8.915, 1.799, 13.776], [2.817, 1.67, 0.938], [4.948, 4.935, 8.885], [7.647, 5.632, 12.5], [8.477, 10.023, 5.604], [2.169, 4.779, 5.571], [11.727, 5.513, 8.057], [11.035, 13.105, 1.24], [7.299, 8.282, 1.308]]}}, "structure_relaxed_by_dft": {"cubic_cell_side_angstrom": 14.44, "positions_angstrom": {"Ge": [[10.676, 4.08, 5.411], [5.556, 2.996, 5.33], [5.928, 2.601, 7.924], [14.374, 6.232, 5.739], [12.429, 13.23, 5.084], [10.939, 8.39, 1.547], [4.984, 2.903, 0.228], [8.421, 4.354, 1.239], [10.819, 11.872, 9.687], [8.787, 12.134, 0.646], [9.316, 9.738, 0.216], [7.957, 12.712, 12.831], [10.635, 8.538, 5.645], [11.647, 12.942, 7.501], [5.73, 9.983, 4.969], [4.323, 10.838, 11.087], [1.201, 7.224, 3.806], [11.862, 9.547, 9.495], [5.575, 6.616, 14.103], [11.719, 9.596, 3.594], [7.091, 12.281, 2.452], [9.406, 4.892, 9.636], [0.902, 7.161, 14.162], [10.981, 11.993, 3.552], [10.579, 7.885, 8.145], [6.89, 5.903, 7.066], [3.621, 1.443, 4.666], [13.287, 8.277, 0.614], [9.198, 6.647, 2.116], [4.797, 11.294, 1.259], [6.1, 4.113, 11.23]], "Se": [[0.4, 1.874, 11.937], [0.215, 12.392, 4.927], [5.232, 7.549, 4.377], [5.548, 9.626, 7.473], [6.141, 9.484, 12.114], [11.54, 3.274, 11.894], [9.672, 9.398, 12.289], [2.891, 10.331, 4.997], [12.544, 1.146, 4.486], [8.723, 1.072, 10.028], [12.051, 6.711, 12.237], [13.412, 9.539, 7.566], [5.061, 0.369, 11.025], [2.215, 10.949, 8.49], [11.0, 0.868, 7.748], [3.156, 12.585, 2.614], [2.337, 7.567, 7.496]], "Si": [[12.725, 1.473, 11.158], [1.496, 2.679, 4.371], [0.809, 8.096, 10.694], [7.233, 1.479, 4.247], [5.859, 13.896, 13.01], [4.107, 0.177, 2.685], [7.941, 10.709, 11.56], [14.411, 1.572, 5.737], [8.695, 12.303, 4.249], [13.535, 3.413, 13.09], [6.449, 0.2, 2.368], [6.545, 1.074, 0.175], [3.284, 8.437, 3.677], [9.231, 0.126, 12.075], [6.583, 1.873, 10.243], [0.934, 9.044, 8.58], [13.094, 8.635, 11.468], [0.871, 13.967, 6.426], [14.098, 5.657, 12.677], [0.127, 3.654, 2.64], [3.374, 9.562, 7.105], [12.915, 1.222, 8.853]], "Te": [[0.886, 5.579, 10.445], [12.8, 5.139, 3.75], [3.082, 9.138, 1.272], [8.184, 7.359, 9.082], [3.786, 12.501, 13.365], [8.265, 11.288, 9.134], [13.088, 2.437, 0.953], [3.885, 4.118, 12.647], [13.318, 10.313, 13.351], [9.236, 6.409, 4.821], [8.382, 3.579, 7.394], [14.366, 2.974, 7.833], [3.32, 14.28, 6.766], [14.127, 13.376, 8.679], [8.014, 14.137, 5.919], [5.796, 4.779, 1.926], [11.69, 13.895, 12.247], [1.68, 5.498, 1.717], [14.317, 9.5, 2.791], [9.308, 2.701, 3.296], [2.918, 8.633, 11.923], [8.83, 1.889, 13.84], [2.865, 1.652, 0.989], [4.959, 4.936, 8.92], [7.654, 5.704, 12.594], [8.501, 10.142, 5.614], [2.266, 4.754, 5.542], [11.673, 5.548, 8.217], [11.218, 13.016, 1.204], [7.285, 8.341, 1.303]]}}, "run_times": ["melt and quench on a learned NEP in LAMMPS, and an anneal on PET-MAD-S 1.6, 6 runs (100 atoms): 774 to 1,319 s each on 4 vCPUs (AMD EPYC, Intel Xeon).", "r²SCAN+rVV10 relaxation in VASP, 6 runs (100 atoms): 383 to 1,092 s each on 16 vCPUs (AMD EPYC, Intel Xeon).", "r²SCAN response to a field in VASP, 4 runs (100 atoms): 1,848 to 2,150 s each on 16 vCPUs (AMD EPYC).", "r²SCAN+rVV10 force constants in VASP, 4 runs (100 atoms): 426 to 737 s each on 16 vCPUs (AMD EPYC, Intel Xeon).", "r²SCAN+rVV10 elastic constants in VASP, 6 runs (100 atoms): 561 to 912 s each on 16 vCPUs (AMD EPYC, Intel Xeon).", "HSE06 levels in VASP, 4 runs (100 atoms): 128 to 230 s each on 16 vCPUs (AMD EPYC, Intel Xeon).", "r²SCAN optical spectrum in VASP, 4 runs (100 atoms): 400 to 689 s each on 16 vCPUs (AMD EPYC, Intel Xeon)."]}